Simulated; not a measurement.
{"formula": "BaMo3O10", "space_group": "P2_1/c", "property": "refractive index and optical absorption", "method": {"name": "r²SCAN by independent particles, moved to HSE06's gap, without excitons, local fields, phonons or spin–orbit coupling", "program": "dft", "known_error": "In our tests on 54 crystals with direct gaps over 1.2 eV, it missed the refractive index measured below the gap by 3% on average, while Abbe numbers were about a quarter too high, and absorption near the edge was often only half the measured."}, "notes": ["The onsets share the error of HSE06's gap. In our tests on 25 oxides of early transition metals to which it gave 2 to 4 eV, HSE06 missed the measured gap, mostly an edge of absorption, by 0.4 eV on average, and was usually too wide.", "The remaining notes are on the crystal's structure and ground state.", "The gap in r²SCAN is typically 20 to 30% too narrow, by our tests."], "structure": {"cell": {"a": 7.063, "b": 7.571, "c": 15.136, "beta": 106.34}, "sites": [["Ba", "4e", 0.1779, 0.1276, 0.3165], ["Mo", "4e", 0.2817, 0.1371, 0.6002], ["Mo", "4e", 0.3296, 0.6474, 0.6348], ["Mo", "4e", 0.3479, 0.6276, 0.4148], ["O", "4e", 0.1068, 0.1468, 0.6607], ["O", "4e", 0.111, 0.6113, 0.6617], ["O", "4e", 0.1464, 0.1297, 0.4877], ["O", "4e", 0.189, 0.6153, 0.3066], ["O", "4e", 0.1961, 0.636, 0.4909], ["O", "4e", 0.3439, 0.6127, 0.1195], ["O", "4e", 0.3663, 0.1205, 0.1149], ["O", "4e", 0.4318, 0.1128, 0.929], ["O", "4e", 0.4332, 0.6394, 0.9157], ["O", "4e", 0.4953, 0.135, 0.7577]], "relaxed_in": "r²SCAN", "starting_structure": "a calculated one from the Materials Project"}, "values": {"refractive_index_at_long_wavelengths": 2.2, "electronic_permittivity": 4.84, "refractive_index_at_589_nm": 2.28, "refractive_index_at_589_nm_by_polarisation": {"perpendicular to the bc plane": 2.24, "along b": 2.27, "along c": 2.32}, "birefringence_at_long_wavelengths": 0.075, "birefringence_at_589_nm": 0.085, "abbe_number": 20, "onset_of_direct_absorption_at_1_per_μm_eV": 3.96, "onset_above_band_gap_eV": 0.19, "onset_of_direct_absorption_at_10_per_μm_eV": 4.52, "direct_absorption_at_589_nm_per_μm": 0, "efficiency_of_an_ideal_solar_cell_0.5_μm_thick_by_direct_absorption_percent": 0.1}, "ground_state": {"method": "r²SCAN", "program": "dft", "energy_above_hull_meV_per_atom": 6, "magnetic_order": "none"}, "notes_on_the_results": {"notes": ["Every transition is moved up by 1.01 eV, which makes the least direct gap 3.81 eV, as in HSE06. The band gap in HSE06 is 3.77 eV, and without phonons nothing is absorbed between the two.", "The transition across r²SCAN's least direct gap, at Γ, is forbidden or nearly so: its Kane energy 2|p|²/m is under 0.01 eV. The first transition at that point whose mean Kane energy is 1 eV or more lies 0.93 eV higher.", "Some polarisation reaches 1 per μm at 3.93 eV, and at 4.21 eV all of them do, a spread of 0.28 eV. The first polarisation lies at 30° from a and the last at 43° from a, 73° apart.", "Up to 11 eV, the mean ε₂, smoothed, has peaks of 8.1 at 6.3 eV and 5.6 at 9.7 eV.", "The remaining notes are on the crystal's structure and ground state.", "The crystal's relaxation began in space group P2_1 with 56 atoms in the primitive cell, and ended within 0.03 Å of the higher symmetry of space group P2_1/c."]}, "run_times": {"this_property": ["HSE06 single point with band energies (56 atoms, 18 k-points, bands at 2 k-points): 83 s on 32 vCPUs (AMD EPYC).", "r²SCAN single point with independent-particle optics, 2 runs (56 atoms, 24 k-points): 71 s (1 k-point for the optics, 167 empty bands) and 19 min (246 empty bands) on 16 vCPUs (AMD EPYC).", "Together these used 6.0 vCPU-hours."]}}